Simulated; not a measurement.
{"formula": "Ca3Zn2Al9", "space_group": "Immm", "property": "Bader charges", "method": {"name": "r²SCAN, with Bader's analysis of the density", "program": "our DFT code", "known_error": "In our tests on over 100 crystals, our DFT code's and VASP's mean charges of an element differed by 0.01 e in the median, and by about 0.3 e at most, in perchlorates, where our DFT code's match a calculation with all the electrons."}, "notes": ["Sites are numbered by element in the order of the structure's list, and are given only where an element's atoms differ by 0.05 e or more.", "A Bader charge is not an oxidation state: in a salt it's usually smaller, and in an alloy it also counts how the atoms share the space.", "Our own script averages the atoms' charges, and gives any maximum of the density on a bond between two like atoms of a non-metal or metalloid to those atoms.", "Electrons between the atoms, as in an electride, count as an atom's unless the density has a maximum there."], "structure": {"cell": {"a": 4.354, "b": 10.136, "c": 12.519}, "sites": [["Ca", "2a", 0, 0, 0], ["Ca", "4i", 0, 0, 0.3082], ["Zn", "4h", 0, 0.1993, 0.5], ["Al", "2d", 0.5, 0, 0.5], ["Al", "8l", 0, 0.2799, 0.1377], ["Al", "8l", 0, 0.369, 0.3438]], "relaxed_in": "r²SCAN", "starting_structure": "a calculated one from the Alexandria database"}, "values": {"mean_charges_e": {"Ca": 1.3, "Zn": -0.89, "Al": -0.24}, "charges_of_unlike_sites_e": {"Al1": -0.1, "Al2": -0.17, "Al3": -0.34}, "mean_basin_volumes_Å3": {"Ca": 14.0, "Zn": 21.5, "Al": 21.2}}, "ground_state": {"method": "r²SCAN", "program": "our DFT code", "energy_above_hull_meV_per_atom": 64, "magnetic_order": "none"}, "run_times": {"this_property": ["Our DFT code, r²SCAN single point with Bader charges (14 atoms, 324 k-points): 14 s on 16 vCPUs (Intel Xeon)."]}}